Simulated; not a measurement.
{"formula": "C6H21BN3P", "space_group": "Cc", "property": "Bader charges", "method": {"name": "r²SCAN+rVV10, with Bader's analysis of the density", "program": "our DFT code", "known_error": "In our tests on over 100 crystals, our DFT code's and VASP's mean charges of an element differed by 0.01 e in the median, and by about 0.3 e at most, in perchlorates, where our DFT code's match a calculation with all the electrons."}, "notes": ["Sites are numbered by element in the order of the structure's list, and are given only where an element's atoms differ by 0.05 e or more.", "A Bader charge is not an oxidation state: in a salt it's usually smaller, and in an alloy it also counts how the atoms share the space.", "Our own script averages the atoms' charges, and gives any maximum of the density on a bond between two like atoms of a non-metal or metalloid to those atoms.", "The remaining notes are on the crystal's structure and ground state.", "In a crystal of molecules, the gap in r²SCAN+rVV10 was typically 35 to 45% narrower than by G₀W₀ in our tests."], "structure": {"cell": {"a": 12.834, "b": 10.785, "c": 7.547, "beta": 98.08}, "sites": [["C", "4a", 0, 0.038, 0], ["C", "4a", 0.0618, 0.276, 0.7391], ["C", "4a", 0.0674, 0.4247, 0.9833], ["C", "4a", 0.2232, 0.1138, 0.3701], ["C", "4a", 0.3025, 0.2034, 0.124], ["C", "4a", 0.3126, 0.4544, 0.4127], ["H", "4a", -0.0002, 0.0529, 0.4358], ["H", "4a", 0.0348, 0.1836, 0.6966], ["H", "4a", 0.035, 0.504, 0.9027], ["H", "4a", 0.0324, 0.3417, 0.633], ["H", "4a", 0.0485, 0.4357, 0.1186], ["H", "4a", 0.0744, 0.0842, 0.9904], ["H", "4a", 0.1528, 0.4248, 0.989], ["H", "4a", 0.1479, 0.277, 0.7559], ["H", "4a", 0.1486, 0.1623, 0.3281], ["H", "4a", 0.2185, 0.0216, 0.308], ["H", "4a", 0.2228, 0.2342, 0.0712], ["H", "4a", 0.2337, 0.1025, 0.5148], ["H", "4a", 0.2478, 0.4032, 0.3371], ["H", "4a", 0.2954, 0.4671, 0.55], ["H", "4a", 0.3189, 0.1179, 0.0545], ["H", "4a", 0.3168, 0.2572, 0.7283], ["H", "4a", 0.3175, 0.454, 0.8525], ["H", "4a", 0.3577, 0.2742, 0.0936], ["H", "4a", 0.3842, 0.0894, 0.7222], ["H", "4a", 0.474, 0.2404, 0.7883], ["H", "4a", 0.4931, 0.4766, 0.6419], ["B", "4a", 0.3945, 0.1999, 0.7008], ["P", "4a", 0.4097, 0.2369, 0.4592], ["N", "4a", 0.0269, 0.3065, 0.9098], ["N", "4a", 0.31, 0.184, 0.3163], ["N", "4a", 0.4121, 0.3896, 0.4089]], "relaxed_in": "r²SCAN+rVV10", "starting_structure": "a measured one from the Crystallography Open Database"}, "values": {"mean_charges_e": {"C": 0.33, "H": -0.06, "B": 1.72, "P": 2.22, "N": -1.55}, "charges_of_unlike_sites_e": {"H1": 0.03, "H2": 0.04, "H3": 0.03, "H4": 0.02, "H5": 0.05, "H6": 0.04, "H7": 0.02, "H8": 0.03, "H9": 0.02, "H10": 0.02, "H11": 0.02, "H12": 0.05, "H13": 0.04, "H14": 0.01, "H15": 0.04, "H16": -0.61, "H17": 0.04, "H18": 0.05, "H19": -0.61, "H20": -0.61, "H21": 0.02, "N1": -1.55, "N2": -1.58, "N3": -1.51}, "mean_basin_volumes_Å3": {"C": 9.1, "H": 7.3, "B": 3.8, "P": 8.3, "N": 12.0}}, "ground_state": {"method": "r²SCAN+rVV10", "program": "our DFT code", "energy_above_hull_meV_per_atom": 189, "magnetic_order": "none"}, "notes_on_the_results": {"notes": ["The remaining notes are on the crystal's structure and ground state.", "Its volume ends 7% smaller than in the measured structure from which it began. The calculation leaves out thermal and zero-point expansion."]}, "run_times": {"this_property": ["Our DFT code, r²SCAN+rVV10 single point with Bader charges (64 atoms, 80 k-points): 44 s on 16 vCPUs (AMD EPYC)."]}}